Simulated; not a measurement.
{"material": "amorphous Al₅₆Hf₄₄ oxynitride with 5% N", "nominal_atomic_percent": {"Al": 20.91, "Hf": 16.43, "N": 3.13, "O": 59.53}, "how_its_cells_were_made": "The learned potential PET-MAD-S 1.6 cooled 6 melts of about 100 atoms (starting temperature 4100 to 4500 K) at 91 to 98 K/ps, with its pressure corrected to DFT's, to 45% of their starting temperature, and then to 300 K in a few ps. VASP, in r²SCAN+rVV10 without spin, then relaxed each glass's atoms and volume at 0 K. Springs kept the hot anions from pairing. So fast a quench leaves more disorder than a real glass has, and the composition may really crystallise or unmix.", "cell": "Number 4 of 6. One cell's values scatter about the glass's.", "atoms_in_the_cell": {"Al": 21, "Hf": 17, "N": 3, "O": 61}, "structure": {"method": "A learned potential's quench, last relaxed in r²SCAN+rVV10 by our DFT code.", "cubic_cell_side_angstrom": 10.557, "positions_angstrom": {"Al": [[3.56, 5.11, 4.17], [6.38, 3.88, 4.34], [10.51, 6.23, 2.91], [6.81, 5.75, 9.07], [6.76, 2.77, 1.62], [4.61, 1.25, 10.5], [7.29, 6.81, 5.66], [9.89, 4.93, 9.16], [4.45, 4.4, 0.48], [4.46, 2.17, 7.56], [8.1, 5.45, 1.06], [7.52, 0.13, 6.48], [2.4, 10.26, 6.32], [4.34, 9.78, 2.44], [2.19, 3.77, 8.78], [10.19, 10.04, 5.37], [8.48, 1.67, 4.1], [4.37, 5.38, 7.23], [4.21, 6.85, 9.89], [9.66, 9.25, 2.32], [1.28, 4.1, 1.03]], "Hf": [[4.31, 1.81, 4.34], [9.8, 2.0, 0.8], [8.93, 8.25, 8.15], [7.05, 9.42, 3.5], [4.84, 8.78, 7.53], [2.19, 7.43, 1.56], [1.82, 0.14, 1.71], [1.46, 7.72, 8.69], [5.83, 6.53, 2.44], [0.0, 5.49, 6.43], [2.27, 7.57, 5.1], [1.28, 2.61, 4.04], [10.33, 2.37, 6.91], [6.78, 8.82, 0.04], [1.24, 0.4, 9.04], [7.57, 1.15, 9.2], [7.33, 3.58, 6.85]], "N": [[9.22, 4.15, 7.57], [0.6, 3.68, 5.65], [3.09, 3.42, 3.84]], "O": [[3.01, 6.66, 3.44], [9.13, 5.42, 2.4], [8.91, 9.61, 6.58], [0.5, 6.37, 4.56], [0.19, 7.87, 2.18], [6.93, 7.5, 3.99], [7.84, 2.45, 0.14], [4.93, 8.46, 9.78], [1.23, 9.33, 5.15], [1.73, 9.25, 0.31], [2.58, 9.5, 8.07], [6.16, 7.83, 6.5], [2.46, 6.86, 10.2], [5.15, 2.81, 0.64], [10.37, 0.23, 1.93], [3.59, 1.14, 6.25], [0.59, 2.96, 2.22], [6.15, 10.37, 7.51], [7.24, 7.44, 9.01], [3.85, 0.47, 1.32], [6.12, 0.32, 10.45], [2.74, 4.03, 10.54], [3.63, 8.91, 5.88], [5.37, 3.01, 5.72], [10.45, 3.89, 10.52], [6.68, 4.61, 1.71], [7.4, 0.42, 4.78], [0.11, 9.21, 8.71], [8.09, 9.71, 9.36], [2.36, 0.92, 3.7], [1.09, 5.07, 8.33], [5.27, 5.4, 9.83], [10.1, 6.79, 9.05], [9.71, 1.15, 9.51], [3.69, 1.36, 9.02], [5.9, 2.55, 3.21], [5.2, 10.47, 3.74], [2.81, 9.02, 2.68], [8.86, 6.89, 6.51], [1.26, 5.61, 1.86], [8.21, 5.09, 9.91], [1.28, 7.14, 6.81], [3.92, 6.88, 8.1], [7.17, 5.13, 5.33], [5.56, 8.61, 2.0], [10.06, 1.25, 4.83], [3.68, 3.84, 7.82], [1.39, 1.43, 0.26], [8.0, 9.43, 1.71], [4.19, 6.19, 1.23], [7.92, 3.01, 4.97], [5.25, 5.15, 3.74], [3.49, 5.82, 5.77], [6.16, 5.17, 7.54], [9.17, 9.31, 3.99], [0.8, 0.49, 6.87], [1.22, 2.4, 8.35], [7.21, 6.98, 1.02], [8.35, 2.02, 2.4], [8.29, 1.58, 7.19], [6.15, 2.44, 8.24]]}}, "density": {"method": "The volume that VASP's r²SCAN+rVV10 gave after the learned potential's quench.", "known_error": "It was 4% from the measured density (root mean square) in 45 oxide glasses and dense films.", "g_per_cm3": 6.52}, "thermal_conductivity": {"method": "Calculated by the harmonic theory of Allen and Feldman, in r²SCAN+rVV10 without spin, by our plane-wave PAW DFT code. That relaxed the cell's atoms again at its volume, to 0.003 eV/Å, and found its force constants by perturbation theory, at 500 eV and Γ. They were interpolated to 4×4×4 wavevectors, with the long-ranged forces of the Born charges. A mode's diffusivity sums its couplings to the others by the heat flux, and we gave that sum's delta function a Gaussian's standard deviation of 1.3 meV, which is four spacings of the lower half of the modes. The modes have Bose–Einstein statistics, and the structure is frozen at every temperature. Anharmonicity, the long free paths of sound waves, any electrons' heat and a film's interfaces are left out.", "known_error": "It usually reads low, and it failed its check on films. For about 55 bulk oxide glasses at room temperature, it gave a median 0.8 of the measured value, and 0.65 to 1.1 for eight in ten. About a quarter of those were measured as diffusivities, which we multiplied by our own heat capacities. For 19 oxide and nitride films the median was 0.8 too, but that range was 0.5 to 1.6, and it predicted the changes between one laboratory's films no better than assuming none. In–Zn and In–Ga–Zn oxides read 0.45 to 0.75, and no oxide of Hf or Zr could be checked. Other temperatures are nearly unchecked, and the cold values can be much lower still, as Si₃N₄'s was at 100 K.", "at_300_k_w_per_m_k": 0.94, "along_x_y_and_z_at_300_k_w_per_m_k": [0.924, 0.914, 0.982], "by_temperature_w_per_m_k": {"100 K": 0.403, "150 K": 0.595, "200 K": 0.745, "250 K": 0.857, "300 K": 0.94, "400 K": 1.05, "500 K": 1.11, "600 K": 1.15}}, "dielectric_response": {"method": "Perturbation theory in r²SCAN+rVV10 by our DFT code, on a shifted 2×2×2 mesh, with the ions' part from the harmonic modes at Γ. One soft mode can dominate that part in a cell.", "known_error": "These weren't themselves checked against measurements. In 356 oxide cells both constants were a median 2% above those of a method in VASP, whose static constant erred by about 25% against measured oxides. That one was 1.6 to 1.8 times too high for five of nine films with much La or Zr, and only 0.4 to 0.6 of the four highest measured constants, those of Nb₂O₅, SrTa₂O₆, LaLuO₃ and a bismuth borate.", "electronic_dielectric_constant": 3.72, "static_dielectric_constant": 13.8, "mean_born_charges_e": {"Al": 2.91, "Hf": 4.66, "N": -2.85, "O": -2.16}}, "run_times": ["r²SCAN+rVV10 relaxation, perturbation theory with a field and Allen–Feldman sums in our DFT code (102 atoms): 586 s on 16 vCPUs (AMD EPYC)."]}